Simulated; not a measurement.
{"formula": "TiO2", "space_group": "C2/m", "property": "surface energy and band edges", "of": {"face": "(1 1 0)", "termination": "O, with O at 0.35 Å and Ti at 0.59 Å beneath it as cut"}, "method": {"name": "r²SCAN on a slab, with HSE06 for the band edges that are marked so", "program": "dft", "known_error": "In our tests on ten faces, ionisation energies were on average 0.4 eV off in HSE06 and 0.8 in r²SCAN, and up to 1.1 and 1.7 too low (MgO), and seven faces' affinities 0.3 and 0.4 eV off on average, and up to 0.9 and 1.2; the surface energy is untested."}, "notes": ["The band edges are the crystal's own, and leave out the face's states in the gap.", "The cut breaks 10.0 Ti–O (1.92 to 1.95 Å) bonds per nm², for the two new faces together.", "The slab is bare and stoichiometric. A learned potential (PET-OMat) chose its cut and starting positions, from which r²SCAN relaxed it, with its middle held. A reconstruction may have been missed.", "The remaining notes are on the crystal's structure and ground state.", "In a wide-gap oxide of Ti, V, Nb, Ta, Mo or W, the gap in r²SCAN is typically 0 to 15% below the measured edge of absorption, by our tests."], "caution": "Some of these results are doubtful; see the notes after them.", "values": {"surface_energy_J_per_m2": 0.83, "ionisation_energy_eV": 7.78, "electron_affinity_eV": 4.58, "ionisation_energy_hse06_eV": 8.51, "electron_affinity_hse06_eV": 4.13, "gap_at_face_eV": 2.95, "filled_surface_states_above_valence_top_eV": 0.25, "tensile_surface_stress_averaged_over_directions_N_per_m": 2.3, "outer_atoms_move_out_from_slab_middle_A": {"O": 0.01}}, "measured": ["Measured on TiO2 (phase not stated): electron affinity 4.8 eV (single crystal, (110) face, derived from measured work function minus bulk Fermi level depth, UPS and conductivity).", "Measured on TiO2 (P42/mnm): ionisation energy 8 eV ((110) face).", "Measured on TiO2 (rutile, P42/mnm): mean surface energy 2.2 J/m² (anhydrous surface).", "Measured on TiO2 (rutile, P42/mnm): mean surface energy 2.2 J/m² (surface enthalpy).", "Measured on TiO2 (rutile, P42/mnm): mean surface energy 2.2 J/m² (calorimetry)."], "structure": {"cell": {"a": 12.187, "b": 3.733, "c": 6.561, "beta": 107.01}, "sites": [["Ti", "4i", 0.1007, 0, 0.2097], ["Ti", "4i", 0.1944, 0, 0.7827], ["O", "4i", 0.0583, 0, 0.8705], ["O", "4i", 0.133, 0, 0.5036], ["O", "4i", 0.264, 0, 0.1531], ["O", "4i", 0.3615, 0, 0.7942]], "relaxed_in": "r²SCAN", "starting_structure": "a calculated one from the Materials Project", "slab": {"atoms": 60, "thickness_A": 17.8, "surface_cell": {"a": 6.37, "b": 6.56, "gamma": 106.2}}}, "ground_state": {"method": "r²SCAN", "program": "dft", "energy_above_hull_meV_per_atom": 0, "magnetic_order": "none"}, "notes_on_the_results": {"notes": ["The surface stress isn't converged with thickness: a thinner slab gives 2.0 N/m."]}, "run_times": {"this_property": ["The learned potential PET-OMat, first guess at the structure, which DFT may not use (12 atoms): 14 s on 4 vCPUs (AMD EPYC).", "The learned potential PET-OMat, screening and relaxations of candidate slabs, 3 runs (at most 128 atoms): from 50 s (1 face) to 3.4 min (14 faces) on 16 vCPUs, summing to 5.3 min.", "r²SCAN relaxation in a fixed cell, 6 runs (cell with vacuum): from 8 s (24 atoms, 15 k-points, 4 steps) to 68 s (108 atoms, 6 k-points, 8 steps) on 16 vCPUs (AMD EPYC), summing to 2.7 min.", "r²SCAN single point, 7 runs: from 10 s (12 atoms, 144 k-points) to 32 s (72 atoms, 2 k-points, cell with vacuum) on 4 vCPUs (AMD EPYC), summing to 1.9 min.", "r²SCAN single point, 5 runs (cell with vacuum): from 13 s (36 atoms, 36 k-points) to 43 s (108 atoms, 8 k-points) on 16 vCPUs (AMD EPYC), summing to 2.0 min.", "r²SCAN single point with band energies, 3 runs (cell with vacuum): from 24 s (36 atoms, 36 k-points, bands at 32 k-points) to 1.8 min (108 atoms, 8 k-points, bands at 17 k-points) on 16 vCPUs (AMD EPYC), summing to 2.8 min.", "r²SCAN single point with band energies, 2 runs (12 atoms, bands at 1 k-point): 7 s (36 k-points) and 7 s (72 k-points) on 4 vCPUs (AMD EPYC).", "HSE06 single point with band energies (12 atoms, 36 k-points, bands at 6 k-points): 14 s on 16 vCPUs (AMD EPYC).", "HSE06 single point, 3 runs (cell with vacuum): from 1.7 min (24 atoms, 8 k-points) to 10 min (72 atoms, 2 k-points) on 16 vCPUs (AMD EPYC), summing to 16 min.", "Together these used 7.8 vCPU-hours.", "These runs were for 3 cuts of its faces together."]}}